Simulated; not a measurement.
{"material": "amorphous Si₈₈H₁₂ at 2.099 g/cm³", "nominal_atomic_percent": {"H": 12.0, "Si": 88.0}, "how_its_cells_were_made": "Learned potentials (NEPs) cooled 6 melts of about 109 atoms (starting temperature 2000 to 2400 K) at 4.9 to 83 K/ps, at the stated density. Of several coolings of each, the amorphous one of lowest energy was annealed by the learned potential PET-MAD. The amorphous ones were 6 from NEP89. VASP, in r²SCAN+rVV10 without spin, then relaxed each glass's atoms at 0 K. Springs hindered gas molecules from forming while it was hot. The density is an input. So fast a quench leaves far more dangling bonds than a real film has, and the composition may really crystallise or unmix.", "cells": 6, "density": {"method": "It's an input.", "g_per_cm3": 2.1}, "pressure": {"method": "The static pressure at that density, in r²SCAN+rVV10 by our DFT code.", "known_error": "It was within 1.5 GPa of VASP's in 19 films. It depends on the quench, and isn't a prediction of a deposited film's stress.", "gpa": -0.6}, "thermal_conductivity": {"method": "Calculated by the harmonic theory of Allen and Feldman, in r²SCAN+rVV10 without spin, by our plane-wave PAW DFT code. That relaxed each cell's atoms again at its volume, to 0.003 eV/Å, and found its force constants by perturbation theory, at 500 eV and the k-point (¼, ¼, ¼). They were interpolated to 4×4×4 wavevectors, with the long-ranged forces of the Born charges. Those forces are left out in cells 1, 2, 4 and 5, where the filled and empty levels at that k-point, which may be a defect's, lie within 0.5 eV, and the levels there are smeared by 0.05 eV. A mode's diffusivity sums its couplings to the others by the heat flux, and we gave that sum's delta function a Gaussian's standard deviation of 1.1 meV, which is four spacings of the lower half of the modes. The modes have Bose–Einstein statistics, and the structure is frozen at every temperature. Anharmonicity, the long free paths of sound waves, any electrons' heat and a film's interfaces are left out.", "known_error": "It failed its check, and can read far too low. For 17 films of silicon nitride, silicon and carbon at room temperature, it gave a median 0.7 of the measured value, and 0.4 to 1.0 for eight in ten. It told them apart no better than one constant does. Hydrogenated silicon came out at a third of the measured value, and a bulk diamond-like carbon at under a tenth. Three carbon films read 0.8 to 1.5 at room temperature, and 0.4 to 0.9 at 100 K.", "numerical_tests": "In tests on ten networks' cells, more k-points moved the value at 300 K by 1% or less, and the Born charges' forces by up to 3%. Twice the atoms raised silicon's by 11%. VASP's force constants, with our own sum, agreed within about 1% in one cell.", "cautions": ["Some of these results are doubtful; see the notes after them."], "at_300_k_w_per_m_k": 0.645, "its_standard_error_over_the_cells": 0.02, "by_cell_at_300_k_w_per_m_k": {"1": 0.679, "2": 0.62, "3": 0.704, "4": 0.597, "5": 0.605, "6": 0.664}, "thermal_diffusivity_at_300_k_mm2_per_s": 0.402, "by_temperature_w_per_m_k": {"100 K": 0.396, "150 K": 0.514, "200 K": 0.581, "250 K": 0.62, "300 K": 0.645, "400 K": 0.672, "500 K": 0.686, "600 K": 0.693}, "notes_on_the_results": {"cautions": ["In cell 3, halving or doubling the Gaussian changes the value at 300 K by 13%.", "In every cell, halving or doubling the Gaussian changes the value at 100 K by 13 to 19%."]}}, "minimum_thermal_conductivity": {"method": "Cahill and Pohl's formula, for comparison, with the speeds of sound from Voigt's averages of VASP's r²SCAN+rVV10 elastic constants. For those a learned potential proposed how the ions follow a strain.", "known_error": "For 17 films, the value at 300 K was a median 0.75 of the measured one, and 0.55 to 1.5 for eight in ten. It told them apart no better than one constant does.", "longitudinal_and_transverse_speeds_km_per_s": [7.22, 4.27], "at_300_k_w_per_m_k": 1.0, "at_high_temperature_w_per_m_k": 1.2}, "thermodynamics": {"method": "Our harmonic sums over the same r²SCAN+rVV10 modes of our DFT code, at constant volume.", "known_error": "They weren't checked against measurements. They leave out anharmonicity, expansion, the glass transition and the configurational entropy.", "heat_capacity_j_per_g_k": {"100 K": 0.305, "150 K": 0.478, "200 K": 0.609, "250 K": 0.7, "300 K": 0.764, "400 K": 0.841, "500 K": 0.883, "600 K": 0.91}, "vibrational_entropy_at_300_k_j_per_k_and_mole_of_atoms": 19.2, "zero_point_energy_mev_per_atom": 75.3}, "vibrations": {"method": "Our sums over the same harmonic r²SCAN+rVV10 modes and Allen–Feldman diffusivities of our DFT code, with the cells pooled. A participation ratio is 1 where all atoms share a mode's energy equally.", "known_error": "They weren't checked against measurements. In four cells of various glasses, VASP's wavenumbers agreed within about 5 cm⁻¹ (root mean square). So small a cell describes the lowest band poorly, and overstates a localised mode's participation ratio.", "columns": ["per cent of the modes", "their mean diffusivity in mm²/s", "per cent of the conductivity at 300 K", "their mean participation ratio at Γ", "per cent of the infrared intensity at Γ, by the Born charges of cells 3 and 6"], "by_wavenumber_per_cm": {"0 to 100": [4.4, 1.472, 20.9, 0.46, 0.2], "100 to 200": [26.3, 0.528, 43.4, 0.52, 3.4], "200 to 300": [10.3, 0.564, 16.8, 0.4, 3.4], "300 to 400": [16.4, 0.285, 12.2, 0.41, 3.7], "400 to 500": [24.7, 0.108, 6.1, 0.33, 5.6], "500 to 600": [8.5, 0.026, 0.4, 0.09, 12.4], "600 to 700": [4.4, 0.014, 0.1, 0.03, 36.0], "700 to 800": [0.8, 0.006, 0.0, 0.02, 7.9], "800 to 900": [0.2, 0.0, 0.0, 0.02, 1.3], "900 to 1000": [0.1, 0.0, 0.0, 0.02, 0.0], "1800 to 1900": [0.1, 0.0, 0.0, 0.01, 0.0], "2000 to 2100": [0.7, 0.0, 0.0, 0.01, 9.4], "2100 to 2200": [3.0, 0.002, 0.0, 0.01, 16.7], "2200 to 2300": [0.3, 0.001, 0.0, 0.01, 0.0]}}, "run_times": ["r²SCAN+rVV10 relaxation, perturbation theory and Allen–Feldman sums in our DFT code, 4 runs (106 to 112 atoms): 1,373 to 1,914 s each on 16 vCPUs (AMD EPYC).", "r²SCAN+rVV10 relaxation, perturbation theory with a field and Allen–Feldman sums in our DFT code, 2 runs (105 to 112 atoms): 1,685 to 2,131 s each on 16 vCPUs (AMD EPYC)."]}